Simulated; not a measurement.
{"formula": "Zn2MnF6", "space_group": "R3", "property": "dielectric response", "method": {"name": "r²SCAN+U (U = 1.7 eV on Mn) finite displacements for the vibrations and the Born charges, by forces and Berry phases, and HSE06 perturbation theory for the electronic permittivity, at 0 K, in its magnetic order", "program": "dft", "known_error": "In our tests of this method on magnetic insulators in which HSE06 gave a value, most of them with a U, the electronic permittivity was typically 5% from the measured one (12 crystals, whose mean errors reached 10%), and the static one typically 7% (15, many measured at room temperature, whose mean errors reached 21%)."}, "notes": ["Perturbation theory here doesn't take r²SCAN with spin, so the electronic permittivity is HSE06's, on the same structure.", "The indices and the reflectance, at normal incidence, hold well below the gap and above the vibrations, and the polarisability is by Clausius and Mossotti's relation. A single permittivity is a mean over directions, and the single index and the reflectance follow from the mean electronic permittivity. The principal indices are listed lowest first, and the birefringence is their spread.", "Tensors have x along a and y in the plane of a and b, and a Born tensor is that of the atom at its site's listed position, with a row for each direction of the field. An element's sites are numbered in the structure's order.", "The listed frequencies are harmonic, at Γ and transverse, with each degenerate set given once. Stability away from Γ wasn't calculated.", "The static permittivity is for a cell that keeps its shape, so it leaves out any part from a piezoelectric strain.", "The remaining notes are on the crystal's structure and ground state.", "In our tests on five chlorides and bromides, the gap in r²SCAN with a U was up to 1.5 eV too narrow. We have tested no fluoride, whose gap may be several eV too narrow.", "r²SCAN+U can choose the wrong magnetic order, or give one to a crystal that really has none."], "caution": "The crystal's structure or ground state is in some doubt; see the notes after the results.", "structure": {"cell": {"a": 5.349, "c": 14.078}, "sites": [["Zn", "3a", 0, 0, 0], ["Zn", "3a", 0, 0, 0.2011], ["Mn", "3a", 0, 0, 0.5043], ["F", "9b", 0.0091, 0.3403, 0.5936], ["F", "9b", 0.0344, 0.6314, 0.7667]], "relaxed_in": "r²SCAN+U (U = 1.7 eV on Mn)", "starting_structure": "a calculated one from the Alexandria database"}, "values": {"static_permittivity": 6.3, "electronic_permittivity": 2.2, "ionic_permittivity": 4.09, "refractive_index": 1.48, "principal_refractive_indices": [1.477, 1.488, 1.488], "birefringence": 0.011, "reflectance_below_the_gap": 0.038, "electronic_polarisability_Å3_per_formula_unit": 7.94, "static_permittivity_tensor": [[6.1, 0, 0], [0, 6.1, 0], [0, 0, 6.69]], "electronic_permittivity_tensor": [[2.21, 0, 0], [0, 2.21, 0], [0, 0, 2.18]], "born_charges_e": [{"site": "Zn1", "mean": 2.31, "tensor": [[2.18, -0.03, 0], [0.03, 2.18, 0], [0, 0, 2.55]]}, {"site": "Zn2", "mean": 2.16, "tensor": [[2.21, -0.08, 0], [0.08, 2.21, 0], [0, 0, 2.05]]}, {"site": "Mn", "mean": 2.3, "tensor": [[2.45, 0.1, 0], [-0.1, 2.45, 0], [0, 0, 2.01]]}, {"site": "F1", "mean": -1.14, "tensor": [[-1.26, -0.05, -0.18], [-0.04, -1.16, -0.36], [-0.23, -0.4, -1.02]]}, {"site": "F2", "mean": -1.11, "tensor": [[-1.27, -0.28, 0.17], [-0.3, -0.88, 0.15], [0.16, 0.15, -1.19]]}], "infrared_active_frequencies_cm-1": [122, 142, 163, 179, 192, 194, 227, 254, 267, 296, 310, 328, 345, 415, 441, 488], "permittivity_that_each_adds": [0.08, 0.1, 0.17, 0.63, 0.17, 0.73, 0.21, 0.17, 0.02, 0.34, 0.47, 0.07, 0.69, 0.19, 0.06, 0.0], "other_optical_frequencies_cm-1": [], "highest_polar_longitudinal_frequency_cm-1": 502}, "ground_state": {"method": "r²SCAN+U", "program": "dft", "energy_above_hull_meV_per_atom": 69, "magnetic_order": "ferromagnetic", "kind_of_order_is_decided_in_this_method": false}, "notes_on_the_results": {"notes": ["Of the 4.09 that the ions add to the mean permittivity, 0.73 comes from the vibration at 194 cm⁻¹ (kinetic energy 72% F, 17% Mn and 11% Zn), 0.69 from that at 345 cm⁻¹ (83% F) and 0.63 from that at 179 cm⁻¹ (73% F and 26% Zn). The lowest vibration that adds 0.1 or more is at 163 cm⁻¹ (57% Zn, 27% F and 16% Mn), and adds 0.17. The polar vibrations' mean frequency, weighted by what each adds and taken over inverse squares, is 226 cm⁻¹. That leaves out those under 142 cm⁻¹, which together add only 0.08.", "The lowest optical vibration's kinetic energy is 53% Mn, 25% Zn and 22% F, and the highest one's 99% F.", "For comparison, the crystal was relaxed again and calculated wholly in PBEsol, with a U of 3.9 eV on Mn. Its volume there is 0.9% larger. Its gap on the k-mesh is then 2.65 eV. That gives a mean electronic permittivity of 2.45 and a static one of 6.81, with the lowest vibration at 118 cm⁻¹. That relaxation, and any run in PBEsol with phonons or Berry phases, count in this record's times, but not in its values.", "The remaining notes are on the crystal's structure and ground state.", "The magnetic order is undecided, since the lowest states are too close to rank with confidence.", "The gap depends on the order: in r²SCAN+U and on the same k-points, another state, with opposed spins and no net moment, has a gap that is 0.17 eV wider."]}, "run_times": {"this_property": ["r²SCAN+U finite-difference Γ-point phonons with their ground state (9 atoms, 5×5×5 k-mesh, spin-polarised): 1.7 min on 16 vCPUs (Intel Xeon).", "r²SCAN+U single point with Berry-phase polarisation (9 atoms, 6×6×6 k-mesh, spin-polarised): 20 s on 4 vCPUs (Intel Xeon).", "r²SCAN+U single point with Berry-phase polarisation, 18 runs (9 atoms, 6×6×6 k-mesh, spin-polarised): 10 to 45 s each on 16 vCPUs, summing to 6.5 min.", "HSE06 single point (9 atoms, 50 k-points, spin-polarised): 39 s on 16 vCPUs (Intel Xeon).", "HSE06 DFPT permittivity and Born charges with their ground state (9 atoms, 50 k-points, further k-points of its own for the field's response, spin-polarised): 2.9 min on 16 vCPUs (Intel Xeon).", "PBEsol+U single point, 2 runs (9 atoms, spin-polarised): 9 s (98 k-points) and 27 s (7×7×7 k-mesh) on 4 vCPUs (Intel Xeon).", "PBEsol+U relaxation (9 atoms, 98 k-points, spin-polarised, 5 steps): 36 s on 4 vCPUs (Intel Xeon).", "PBEsol+U single point with band energies, 3 runs (9 atoms, 7×7×7 k-mesh, spin-polarised): from 25 s (bands at 18 k-points) to 56 s (bands at 15 k-points) on 4 vCPUs (Intel Xeon), summing to 2.2 min.", "PBEsol+U DFPT Γ-point phonons, permittivity and Born charges with their ground state (9 atoms, 5×5×5 k-mesh, further k-points of its own for the field's response, spin-polarised): 38 s on 16 vCPUs (Intel Xeon).", "Together these used 3.5 vCPU-hours."]}}